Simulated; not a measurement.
{"formula": "V5Te8", "space_group": "C2/m", "property": "surface energy and work function", "of": {"face": "(0 0 1)", "terminations": ["Te, with 2 Te at 1.01 Å beneath it as cut", "Te, with 2 V at 1.01 Å beneath it as cut"]}, "method": {"name": "r²SCAN+rVV10 on a slab", "program": "dft", "known_error": "In our r²SCAN tests on four faces of Fe and Ni, work functions were 0.25 to 1.0 eV too low, and Fe's mean surface energy matched measurement; other magnets' are untested."}, "notes": ["The slab was started in the crystal's magnetic order, and no other was tried at the face.", "The surface stress is rough: in our test on one face of a metal, it went from 0.8 to 1.9 N/m with the mesh and the thickness.", "The moments are sizes, for each element's outermost atoms, however deep those lie. Each is within a sphere whose radius is about 0.4 of its atom's shortest bond, so a change in that bond at the face changes the value by that alone.", "The cut parts a slightly buckled plane of atoms, and a face that ends in the whole plane can have very different values.", "The cut breaks 10.2 V–Te (2.64 to 2.84 Å) bonds per nm², for the two new faces together.", "The slab's two sides differ, so its energy and stress are their means, and any pair of numbers is in the order of the terminations.", "The slab is bare and stoichiometric. A learned potential (PET-OMat) chose its cut and starting positions, from which r²SCAN+rVV10 relaxed it, with its middle held. A reconstruction may have been missed, and no other thickness was tried.", "The values leave out spin–orbit coupling.", "The remaining notes are on the crystal's structure and ground state.", "r²SCAN+rVV10 can give a metal moments that are too large, or that the real one lacks, and can choose the wrong order.", "r²SCAN's large moments on V made several metals' volumes over 5% too large in our tests."], "caution": "The crystal's structure or ground state is in some doubt; see the notes after the results.", "structure": {"cell": {"a": 12.463, "b": 7.867, "c": 8.974, "beta": 132.85}, "sites": [["V", "2a", 0, 0, 0], ["V", "4h", 0, 0.2853, 0.5], ["V", "4i", 0.2846, 0, 0.0478], ["Te", "4i", 0.0138, 0, 0.3199], ["Te", "4i", 0.4281, 0, 0.6533], ["Te", "8j", 0.2074, 0.2518, 0.1662]], "relaxed_in": "r²SCAN+rVV10", "starting_structure": "a calculated one from the Materials Project", "slab": {"atoms": 26, "thickness_A": 13.2, "surface_cell": {"a": 7.37, "b": 7.37, "gamma": 115.5}}}, "values": {"mean_surface_energy_J_per_m2": 0.86, "work_function_eV": [5.35, 4.9], "mean_tensile_surface_stress_averaged_over_directions_N_per_m": 0.5, "outer_atoms_move_out_from_slab_middle_A": [{"Te": 0.03}, {"Te": 0.34}], "moment_within_spheres_of_topmost_atoms_μB": [{"V": 1.87}, {"V": 2.11}], "their_moment_within_spheres_in_the_crystal_μB": [{"V": 1.93}, {"V": 1.91}]}, "ground_state": {"method": "r²SCAN+rVV10", "program": "dft", "energy_above_hull_meV_per_atom": 17, "magnetic_order": "ferromagnetic"}, "notes_on_the_results": {"notes": ["Another cut of this face gives 0.76 J/m², as the mean of its two sides.", "Another cut of this face gives 0.69 J/m².", "The remaining notes are on the crystal's structure and ground state.", "Learned potentials relaxed some other structures of this formula and put them higher, and DFT didn't calculate them, so one may still be lower."]}, "run_times": {"this_property": ["The learned potential PET-OMat, first guess at the structure, which DFT may not use (13 atoms): 11 s on 4 vCPUs (AMD EPYC).", "The learned potential PET-OMat, screening and relaxations of candidate slabs, 3 runs (at most 96 atoms): from 57 s (1 face) to 4.4 min (13 faces) on 16 vCPUs, summing to 8.1 min.", "r²SCAN+rVV10 relaxation in a fixed cell, 6 runs (spin-polarised, cell with vacuum): from 1.7 min (26 atoms, 25 k-points, 5 steps) to 8.0 min (52 atoms, 15 k-points, 8 steps) on 16 vCPUs (AMD EPYC), summing to 19 min.", "r²SCAN+rVV10 single point, 10 runs (spin-polarised): from 58 s (13 atoms, 640 k-points) to 4.4 min (52 atoms, 32 k-points, cell with vacuum) on 16 vCPUs (AMD EPYC), summing to 19 min.", "Together these used 12 vCPU-hours.", "These runs were for 6 cuts of its faces together."]}}